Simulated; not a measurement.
{"series": "a proton's hop in amorphous SiO₂, towards the channel's middle, in a stack of amorphous SiO₂ on β-Ga₂O₃(-201), by its depth at interface 2, β-Ga₂O₃(-201) over amorphous SiO₂", "what_changes": "its depth, and with it the local bonds and strain, which differ from site to site", "about": "These values are gathered from the members' own records, and the series may have further members that aren't given here. A pair of members is compared in the methods that have both. The methods disagree on it if two put it in opposite orders, each by more than any stated margin, and it's otherwise too close to tell if one is within that margin. Signs are counted likewise. A percentage is null where the mean size is within the margin. Agreement between methods doesn't show that they're right.", "quantities": [{"quantity": "the barrier from the start, in eV", "methods_and_checks": ["Plane-wave PAW DFT, with waves that fade out about a cutoff of 510 eV and end at 561, the one k-point (¼, ¼, ¼) and 0.01 eV of Gaussian smearing. A learned potential proposed each route, and r²SCAN and HSE06 each relaxed its ends and its elastic band, unless a member's note says otherwise. The other hybrids are single points on HSE06's path, and the other functionals on r²SCAN's. Each member has its own lowest route, so the partner atoms can differ, as well as what the series changes. A route has a start and an end. Each is this route's own local minimum, with the reactants or the products side by side, and their lowest form can lie well under it. Against 10 measured activation energies of H₂'s reaction with dangling bonds and of the H's loss, with zero-point terms, HSE06 was 0.35 eV off on average (16% of their size). That missed our marks, but beat predicting no change between like cases. The others' mean misses were: HISS 0.36 eV (17%), r²SCAN 0.39 eV (18%). At the Si and Ge of a channel, its barriers counted from H₂ in the gas were on average 0.33 eV too low (21%), and its energies to free an H atom 0.48 eV too high (18%). Some of the measured barriers count from H₂ dissolved in the oxide, which could move that first error by 0.1 eV (6%) either way. Those are all in Si, SiGe, SiC or SiO₂, and no other material's, passivant's or step's energy was checked. On amorphous SiO₂ on β-Ga₂O₃(-201): In HSE06 the clean stack has filled states on O up to 0.4 eV over the crystal's valence edge, which can take a hole from a defect."], "members": [{"member": "at a depth of -1.2 Å (O130, which was bonded to three Ga and one Si)", "HSE06": 0.88, "HISS": 0.94, "r²SCAN": 0.86}, {"member": "at a depth of 0.4 Å (O199, which was bonded to two Ga and one Si)", "HSE06": 0.65, "HISS": 0.73, "r²SCAN": 0.62}, {"member": "at a depth of 3.1 Å (O208, which was bonded to two Si)", "HSE06": 0.34, "HISS": 0.41, "r²SCAN": 0.31}], "agreement": {"margin": 0.05, "all methods": {"on_each_member's_sign": {"agree": 3, "disagree": 0}, "on_each_pair's_order": {"agree": 3, "disagree": 0}}, "HISS against HSE06": {"on_each_member's_sign": {"agree": 3, "disagree": 0}, "on_each_pair's_order": {"agree": 3, "disagree": 0}, "mean_difference": 0.07, "mean_absolute_difference_as_percent_of_the_mean_size": 11.2, "mean_absolute_difference_in_changes_between_members_as_percent_of_their_mean_size": 3.7}, "r²SCAN against HSE06": {"on_each_member's_sign": {"agree": 3, "disagree": 0}, "on_each_pair's_order": {"agree": 3, "disagree": 0}, "mean_difference": -0.0267, "mean_absolute_difference_as_percent_of_the_mean_size": 4.3, "mean_absolute_difference_in_changes_between_members_as_percent_of_their_mean_size": 1.9}}}, {"quantity": "the reverse barrier, in eV", "methods_and_checks": ["Plane-wave PAW DFT, with waves that fade out about a cutoff of 510 eV and end at 561, the one k-point (¼, ¼, ¼) and 0.01 eV of Gaussian smearing. A learned potential proposed each route, and r²SCAN and HSE06 each relaxed its ends and its elastic band, unless a member's note says otherwise. The other hybrids are single points on HSE06's path, and the other functionals on r²SCAN's. Each member has its own lowest route, so the partner atoms can differ, as well as what the series changes. A route has a start and an end. Each is this route's own local minimum, with the reactants or the products side by side, and their lowest form can lie well under it. Against 10 measured activation energies of H₂'s reaction with dangling bonds and of the H's loss, with zero-point terms, HSE06 was 0.35 eV off on average (16% of their size). That missed our marks, but beat predicting no change between like cases. The others' mean misses were: HISS 0.36 eV (17%), r²SCAN 0.39 eV (18%). At the Si and Ge of a channel, its barriers counted from H₂ in the gas were on average 0.33 eV too low (21%), and its energies to free an H atom 0.48 eV too high (18%). Some of the measured barriers count from H₂ dissolved in the oxide, which could move that first error by 0.1 eV (6%) either way. Those are all in Si, SiGe, SiC or SiO₂, and no other material's, passivant's or step's energy was checked. On amorphous SiO₂ on β-Ga₂O₃(-201): In HSE06 the clean stack has filled states on O up to 0.4 eV over the crystal's valence edge, which can take a hole from a defect."], "members": [{"member": "at a depth of -1.2 Å (O130, which was bonded to three Ga and one Si)", "HSE06": 1.14, "HISS": 1.24, "r²SCAN": 1.1}, {"member": "at a depth of 0.4 Å (O199, which was bonded to two Ga and one Si)", "HSE06": 0.21, "HISS": 0.3, "r²SCAN": 0.19}, {"member": "at a depth of 3.1 Å (O208, which was bonded to two Si)", "HSE06": 1.05, "HISS": 1.11, "r²SCAN": 0.99}], "agreement": {"margin": 0.05, "all methods": {"on_each_member's_sign": {"agree": 3, "disagree": 0}, "on_each_pair's_order": {"agree": 3, "disagree": 0}}, "HISS against HSE06": {"on_each_member's_sign": {"agree": 3, "disagree": 0}, "on_each_pair's_order": {"agree": 3, "disagree": 0}, "mean_difference": 0.0833, "mean_absolute_difference_as_percent_of_the_mean_size": 10.4, "mean_absolute_difference_in_changes_between_members_as_percent_of_their_mean_size": 4.3}, "r²SCAN against HSE06": {"on_each_member's_sign": {"agree": 3, "disagree": 0}, "on_each_pair's_order": {"agree": 3, "disagree": 0}, "mean_difference": -0.04, "mean_absolute_difference_as_percent_of_the_mean_size": 5.0, "mean_absolute_difference_in_changes_between_members_as_percent_of_their_mean_size": 4.3}}}, {"quantity": "the reaction energy, in eV", "methods_and_checks": ["Plane-wave PAW DFT, with waves that fade out about a cutoff of 510 eV and end at 561, the one k-point (¼, ¼, ¼) and 0.01 eV of Gaussian smearing. A learned potential proposed each route, and r²SCAN and HSE06 each relaxed its ends and its elastic band, unless a member's note says otherwise. The other hybrids are single points on HSE06's path, and the other functionals on r²SCAN's. Each member has its own lowest route, so the partner atoms can differ, as well as what the series changes. A route has a start and an end. Each is this route's own local minimum, with the reactants or the products side by side, and their lowest form can lie well under it. Against 10 measured activation energies of H₂'s reaction with dangling bonds and of the H's loss, with zero-point terms, HSE06 was 0.35 eV off on average (16% of their size). That missed our marks, but beat predicting no change between like cases. The others' mean misses were: HISS 0.36 eV (17%), r²SCAN 0.39 eV (18%). At the Si and Ge of a channel, its barriers counted from H₂ in the gas were on average 0.33 eV too low (21%), and its energies to free an H atom 0.48 eV too high (18%). Some of the measured barriers count from H₂ dissolved in the oxide, which could move that first error by 0.1 eV (6%) either way. Those are all in Si, SiGe, SiC or SiO₂, and no other material's, passivant's or step's energy was checked. On amorphous SiO₂ on β-Ga₂O₃(-201): In HSE06 the clean stack has filled states on O up to 0.4 eV over the crystal's valence edge, which can take a hole from a defect."], "members": [{"member": "at a depth of -1.2 Å (O130, which was bonded to three Ga and one Si)", "HSE06": -0.26, "HISS": -0.3, "r²SCAN": -0.24}, {"member": "at a depth of 0.4 Å (O199, which was bonded to two Ga and one Si)", "HSE06": 0.44, "HISS": 0.43, "r²SCAN": 0.43}, {"member": "at a depth of 3.1 Å (O208, which was bonded to two Si)", "HSE06": -0.71, "HISS": -0.69, "r²SCAN": -0.68}], "agreement": {"margin": 0.05, "all methods": {"on_each_member's_sign": {"agree": 3, "disagree": 0}, "on_each_pair's_order": {"agree": 3, "disagree": 0}}, "HISS against HSE06": {"on_each_member's_sign": {"agree": 3, "disagree": 0}, "on_each_pair's_order": {"agree": 3, "disagree": 0}, "mean_difference": -0.01, "mean_absolute_difference_as_percent_of_the_mean_size": 5.0, "mean_absolute_difference_in_changes_between_members_as_percent_of_their_mean_size": 5.2}, "r²SCAN against HSE06": {"on_each_member's_sign": {"agree": 3, "disagree": 0}, "on_each_pair's_order": {"agree": 3, "disagree": 0}, "mean_difference": 0.0133, "mean_absolute_difference_as_percent_of_the_mean_size": 4.3, "mean_absolute_difference_in_changes_between_members_as_percent_of_their_mean_size": 3.5}}}]}